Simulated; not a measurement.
{"formula": "ZrPt2Zn3", "space_group": "P6/mmm", "property": "electric field gradients and quadrupole couplings", "method": {"name": "r²SCAN", "program": "dft", "known_error": "These runs use's own PAW data, which differ from the ground state's."}, "notes": ["The gradients are for atoms at rest. Vzz is the tensor's principal value of largest size. A coupling is the size of eQVzz/h, for the isotope's tabulated quadrupole moment Q (Stone, IAEA, INDC(NDS)-0833, 2021).", "Spin–orbit coupling is left out, which can move the gradients at and beside Pt. In our tests it moved some heavy elements' by next to nothing, and Bi's in Bi₂Se₃ by over half.", "We haven't compared a gradient at Pt with measurement, so the known error doesn't cover it."], "caution": "Some of these results are doubtful; see the notes after them.", "structure": {"cell": {"a": 5.068, "c": 4.32}, "sites": [["Zr", "1a", 0, 0, 0], ["Pt", "2c", "1/3", "2/3", 0], ["Zn", "3g", 0.5, 0, 0.5]], "relaxed_in": "r²SCAN", "starting_structure": "a calculated one from the Alexandria database"}, "values": {"sites": {"Zr": {"Vzz_1e21_V_per_m2": 16.9, "asymmetry": 0.0, "isotope": "91Zr", "quadrupole_coupling_size_MHz": 72.1, "highest_NQR_line_MHz": 21.6}, "Pt": {"Vzz_1e21_V_per_m2": 8.07, "asymmetry": 0.0, "Vzz_axis": "along c"}, "Zn": {"Vzz_1e21_V_per_m2": 7.4, "asymmetry": 0.73, "isotope": "67Zn", "quadrupole_coupling_size_MHz": 21.8, "highest_NQR_line_MHz": 6.04}}}, "ground_state": {"method": "r²SCAN", "program": "dft", "energy_above_hull_meV_per_atom": 24, "magnetic_order": "none"}, "notes_on_the_results": {"notes": ["By Löwdin's projections in the DFT code, Pt's d orbitals hold 9.17 electrons, and dxy + dx²−y² − (dxz + dyz)/2 − dz² is −0.02, with z along the axis of Vzz. These counts move charge from anions to cations, so they compare only between sites with like neighbours, and to about 0.03 electron. A positive imbalance makes Vzz more positive, but uneven p orbitals, which aren't counted, often outweigh it.", "The gradient at Pt is what is left of large parts that cancel.", "At Zr and Zn, a coarser mesh of k-points may change the gradient by up to a quarter, or by 0.04 × 10²¹ V/m² where it is small."]}, "run_times": {"this_property": ["r²SCAN single point with electric field gradients (6 atoms, 4,864 k-points): 85 s on 4 vCPUs (Intel Xeon).", "r²SCAN single point with electric field gradients on a coarser k-mesh as a check (6 atoms, 2,535 k-points): 27 s on 4 vCPUs (Intel Xeon).", "r²SCAN single point (6 atoms, 1,200 k-points): 16 s on 4 vCPUs (AMD EPYC).", "Together these used 8.5 vCPU-minutes."]}}